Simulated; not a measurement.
{"formula": "Ti2MnRh3", "space_group": "Cmmm", "property": "plasma frequency and Fermi velocity", "method": {"name": "r²SCAN", "program": "The DFT code and BoltzTraP2 26.3.1", "known_error": "In our tests on 28 metals, its plasma frequencies missed the measured ones by 13% in the median and were mostly too high, most of all in the magnets Fe and FeSn, at 1.7 and 2.6 times the measured."}, "notes": ["BoltzTraP2 interpolated the bands from 968 irreducible k-points. The sums over the Fermi surface are at 300 K, without spin–orbit coupling. The plasma frequency is Drude's, unscreened. All electrons are taken to have one mean free path λ, which isn't calculated. Correlations that make electrons heavier are left out.", "These are the figures of the magnetic order that is given, and can change much with that order.", "The remaining notes are on the crystal's structure and ground state.", "r²SCAN can give a metal moments that are too large, or that the real one lacks, and can choose the wrong order."], "structure": {"cell": {"a": 4.222, "b": 12.599, "c": 3.261}, "sites": [["Ti", "4i", 0, 0.3378, 0], ["Mn", "2a", 0, 0, 0], ["Rh", "2c", 0.5, 0, 0.5], ["Rh", "4j", 0, 0.1701, 0.5]], "relaxed_in": "r²SCAN", "starting_structure": "a calculated one from the Alexandria database"}, "values": {"plasma_frequency_eV": 4.07, "rms_fermi_velocity_1e5_m_per_s": 4.3, "resistivity_times_mean_free_path_1e-16_ohm_m2": 13.4, "lowest_plasma_frequency_eV": 3.02, "highest_plasma_frequency_eV": 5.37, "resistivity_times_mean_free_path_along_best_axis_1e-16_ohm_m2": 7.61, "resistivity_times_mean_free_path_along_worst_axis_1e-16_ohm_m2": 24.2, "spin_polarisation_of_current_percent": -37}, "ground_state": {"method": "r²SCAN", "program": "dft", "energy_above_hull_meV_per_atom": 12, "magnetic_order": "ferromagnetic"}, "notes_on_the_results": {"notes": ["The plasma frequency is 5.37 eV along c, 3.44 along a and 3.02 along b, with a root mean square of 4.07.", "The resistivity times λ is 7.61 × 10⁻¹⁶ Ω m² along c, 19.4 along a and 24.2 along b, with a harmonic mean of 13.4.", "The mean plasma frequency is 2.28 eV for the majority spin and 3.37 eV for the minority spin, which add in squares. In these sums the two spins have 0.18 and 0.32 states per eV and atom, with root-mean-square velocities of 4.00 and 4.47 × 10⁵ m/s. With one relaxation time, the current's spin polarisation is 37%, in favour of the minority spin."]}, "run_times": {"this_property": ["r²SCAN single point with band energies, 6 runs (6 atoms, 960 k-points, spin-polarised): from 14 s to 17 s (both of those: bands at 484 k-points) on 16 vCPUs (AMD EPYC), summing to 92 s.", "BoltzTraP2, band interpolation and Boltzmann transport, 3 runs (6 atoms): from 10 s (13 bands, 152 irreducible k-points) to 16 s (14 bands, 968 irreducible k-points) on 4 vCPUs (AMD EPYC), summing to 38 s.", "Together these used 27 vCPU-minutes."]}}